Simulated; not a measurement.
{"formula": "BaAgSF", "space_group": "P4/nmm", "property": "point defect", "of": {"defect": "K on Ba's site"}, "method": {"name": "r²SCAN supercell at one k-point, searched from several starting structures in PBEsol, relaxed in VASP, given its energies by single points in our DFT code, corrected for its size, and set against HSE06's band edges", "program": "VASP 6.6.1 for the supercells' structures, with our DFT code for their energies, our DFT code for the band edges and the permittivity, and pydefect 0.10.1 for the correction", "known_error": "Twenty-four acceptors' levels were 0.26 eV from measured ones on average, and mostly too deep; formation energies were 0.5 eV off for Schottky and Frenkel pairs, nearly all in halides, and a like calculation of neutral oxygen vacancies was 0.8 eV off. All those tests but the oxygen vacancies' had VASP's energies for the supercells, and not our DFT code's. The cells weren't relaxed again in our DFT code, which would usually change the energies only slightly."}, "notes": ["Charges from +1 to −1 were calculated, in a supercell of 48 atoms whose images lie 9.5 Å apart. There, at one mean-value k-point, away from Γ, VASP relaxed seven defect structures with PBEsol, and then, with r²SCAN, the best at each charge that the defect held. A relaxation stops, often at its first step in the second functional, once it is predicted to gain under 4 meV more in the first or 8 meV in the second, and that gain is counted. One that runs out of steps may have up to 50 meV left. The size correction (after Kumagai and Oba) uses a static permittivity of 12.3 to 17.7 by axis.", "The remaining notes are on the crystal's structure and ground state.", "r²SCAN puts Cu's and Ag's filled d levels too high, so such a compound's gap is typically 0.6 to 1.1 eV too narrow, and can close."], "caution": "Some of these results are doubtful; see the notes after them.", "values": {"host_band_gap_eV": 2.52, "stable_charges": [0, -1], "transition_levels": [{"charges": "0/-1", "above_valence_band_eV": 0.07, "below_conduction_band_eV": 2.45, "kind": "shallow acceptor"}], "formation_energy_with_fermi_level_at_valence_band_top_eV": {"0": 1.03, "-1": 1.1}, "formation_energy_with_fermi_level_in_mid_gap_eV": -0.16, "growth_for_these_energies": {"favours_the_defect": "most", "chemical_potentials_from_elements_at_0_K_eV": {"K": -2.12, "Ba": -4.89}, "in_equilibrium_with": ["solid BaF₂ from the Materials Project", "solid K₂S₃ from the Materials Project", "solid KAg₅S₃ from the Materials Project", "solid K₃BaAg₇S₆ (structure by analogy)"]}}, "structure": {"origin_choice": 2, "cell": {"a": 4.245, "c": 9.37}, "sites": [["Ag", "2a", 0.75, 0.25, 0], ["Ba", "2c", 0.25, 0.25, 0.3339], ["S", "2c", 0.25, 0.25, 0.8239], ["F", "2b", 0.75, 0.25, 0.5]], "relaxed_in": "r²SCAN", "starting_structure": "a calculated one from the Materials Project"}, "ground_state": {"method": "r²SCAN", "program": "our DFT code", "energy_above_hull_meV_per_atom": 0, "magnetic_order": "none"}, "notes_on_the_results": {"notes": ["Aligned by the mean electrostatic potential, HSE06's valence-band top lies 0.47 eV below r²SCAN's, and its conduction-band bottom 0.18 eV above r²SCAN's, whose gap is 1.87 eV with the supercell's settings. Unless it is said below, a deep level stays put while those edges move, so its depth changes by that edge's shift.", "The formation energies and levels are from single points in our DFT code with r²SCAN, at the same k-point, on the structures that VASP relaxed: the perfect cell's and the defect's at a charge of −1. The elements' energies are our DFT code's too, as the chemical potentials are. The structures, the spins, the orbitals that decide which states count and the band masses are VASP's. So are r²SCAN's own gap and band edges above.", "The level (0/−1) is shallow: no deeper state of its hole was found by a search that began in PBEsol, and a hydrogen-like model with a calculated band mass of 1.3 free-electron masses binds it by roughly 0.074 eV.", "At a charge of −1, it has 4 F at 2.68 Å and 4 S at 3.42 Å, where Ba had 4 F at 2.63 Å and 4 S at 3.35 Å.", "F₂ is taken as no richer than at 1000 K and 1 bar, and all else is at 0 K. With the Fermi level less than 1.42 eV below the conduction-band bottom its energy is below zero, so it would form until it had pushed the Fermi level back.", "Only the nearest neighbours are listed, so longer bonds may be left out. HSE06 often makes so wide a gap too narrow, by a few tenths of an eV or, in the widest, by over 2 eV, so levels may lie further from one edge or both than is given, and one just inside the true gap may be missed. The edges' error also passes into the formation energies of charged states, and of those with a shallow or localised carrier."]}, "run_times": {"this_property": ["Our DFT code, r²SCAN single point (8 atoms, 64 k-points): 4 s on 4 vCPUs (Intel Xeon 6975P-C).", "Our DFT code, HSE06 single point (8 atoms, 64 k-points): 10 s on 16 vCPUs (AMD EPYC).", "Our DFT code, r²SCAN single point with band energies (8 atoms, 147 k-points, bands at 4 k-points): 12 s on 4 vCPUs (Intel Xeon Platinum 8259CL).", "Our DFT code, r²SCAN DFPT Γ-point phonons, permittivity and Born charges with their ground state (8 atoms, 100 k-points, further k-points of its own for the field's response): 27 s on 16 vCPUs (AMD EPYC).", "pydefect, finite-size charge corrections, 6 runs: 2 s each on 4 vCPUs (AMD EPYC), summing to 12 s.", "Our DFT code, r²SCAN single point, 2 runs (48 atoms, 1 k-point): 16 s (charged cell) and 59 s on 4 vCPUs (Intel Xeon).", "Its runs, timed or not, include those on the perfect crystal, and any on an element, but not those behind its hull of competing phases."]}}